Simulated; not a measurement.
{"formula": "Cd5SeS4", "space_group": "R3m", "property": "point defect", "of": {"defect": "Se on Cd's site", "site": ["Cd", "3a", 0, 0, 0.7976]}, "method": {"name": "r²SCAN+rVV10 supercell at one k-point, searched from several starting structures in PBEsol, corrected for its size, and set against HSE06's band edges", "program": "VASP 6.6.1, with our DFT code for the band edges and the permittivity, and pydefect 0.10.1 for the correction", "known_error": "This sort of defect wasn't checked systematically, but donors' levels deeper than 0.1 eV were 0.4 eV from measured ones on average, and anion vacancies' 0.6 eV; formation energies were 0.5 eV off for Schottky and Frenkel pairs, nearly all in halides, and a like calculation of neutral oxygen vacancies was 0.8 eV off."}, "notes": ["The remaining notes are on the crystal's structure and ground state.", "The gap in r²SCAN+rVV10 is typically 20 to 30% too narrow, by our tests."], "caution": "Some of these results are doubtful; see the notes after them.", "values": {"host_band_gap_eV": 1.71, "stable_charges": [1, 0, -1, -2], "further_charges_may_be_stable": true, "transition_levels": [{"charges": "+1/0", "above_valence_band_eV": 0.34, "below_conduction_band_eV": 1.37}, {"charges": "0/-1", "above_valence_band_eV": 1.54, "below_conduction_band_eV": 0.17}, {"charges": "-1/-2", "above_valence_band_eV": 1.66, "below_conduction_band_eV": 0.05}], "formation_energy_with_fermi_level_at_valence_band_top_eV": {"+2": 1.5, "+1": 1.48, "0": 1.82, "-1": 3.36, "-2": 5.01}, "formation_energy_with_fermi_level_in_mid_gap_eV": 1.82, "growth_for_these_energies": {"favours_the_defect": "most", "chemical_potentials_from_elements_at_0_K_eV": {"Se": 0.0, "Cd": -1.45}, "in_equilibrium_with": ["the phases into which the crystal would decompose, in its place", "elemental Se", "solid CdS from the Materials Project"]}, "opposite_growth": {"chemical_potentials_from_elements_at_0_K_eV": {"Se": -1.45, "Cd": 0.0}, "in_equilibrium_with": ["the phases into which the crystal would decompose, in its place", "elemental Cd", "solid CdS from the Materials Project"], "adds_to_formation_energy_eV": 2.9}, "unpaired_electrons": {"+1": 1, "0": 0, "-1": 1, "-2": 0}, "capture_of_a_carrier": {"charge_before": 1, "captures": "electron", "zero_phonon_line_eV": 1.37, "relaxation_energy_eV": 0.6, "mean_phonon_energy_meV": 24, "huang_rhys_factor": 25.1, "classical_barrier_to_nonradiative_capture_eV": 0.25, "emission_peak_if_radiative_eV": 0.77, "emission_width_at_300_K_eV": 0.43}}, "structure": {"cell": {"a": 4.171, "c": 51.133}, "sites": [["Cd", "3a", 0, 0, 0], ["Cd", "3a", 0, 0, 0.1965], ["Cd", "3a", 0, 0, 0.3987], ["Cd", "3a", 0, 0, 0.5955], ["Cd", "3a", 0, 0, 0.7976], ["Se", "3a", 0, 0, 0.6471], ["S", "3a", 0, 0, 0.0494], ["S", "3a", 0, 0, 0.2461], ["S", "3a", 0, 0, 0.4483], ["S", "3a", 0, 0, 0.8472]], "relaxed_in": "r²SCAN+rVV10", "starting_structure": "a calculated one from the Alexandria database"}, "ground_state": {"method": "r²SCAN+rVV10", "program": "our DFT code", "energy_above_hull_meV_per_atom": 7, "magnetic_order": "none"}, "notes_on_the_results": {"notes": ["Charges from +4 to −2 were calculated, in a supercell of 70 atoms whose images lie 11.0 Å apart. There, at one k-point, VASP relaxed 27 defect structures with PBEsol, and then, with r²SCAN+rVV10, the best at each charge that the defect held. A relaxation stops, often at its first step in the second functional, once it is predicted to gain under 4 meV more in the first or 8 meV in the second, and that gain is counted. One that runs out of steps may have up to 50 meV left. The size correction (after Kumagai and Oba) uses a static permittivity of 9.1 to 9.2 by axis. Of three sites it is on the one that is lowest at a charge of +4, by 0.08 and 0.43 eV in PBEsol. Its other charges were started only there, and on another site its levels may differ. Of the five sites that Cd has, only three were calculated.", "Aligned by the mean electrostatic potential, HSE06's valence-band top lies 0.30 eV below r²SCAN+rVV10's, and its conduction-band bottom 0.26 eV above r²SCAN+rVV10's, whose gap is 1.15 eV with the supercell's settings. Unless it is said below, a deep level stays put while those edges move, so its depth changes by that edge's shift.", "At a charge of +1, with one unpaired electron and 74% of the atoms' spin on one Se and one S, it has 3 S at 2.37 to 2.53 Å, where Cd had 4 S at 2.54 Å, and lies 0.5 Å off the site. At a charge of 0, it has 3 S at 2.44 to 2.47 Å, where Cd had 4 S at 2.54 Å, and lies 0.9 Å off the site. At a charge of −1, with one unpaired electron and 64% of the atoms' spin on one Se, it has 2 S at 2.42 to 2.53 Å, where Cd had 4 S at 2.54 Å, and lies 1.2 Å off the site. At a charge of −2, it has 2 S at 2.40 to 2.79 Å and 2 Cd at 2.75 to 2.81 Å, where Cd had 4 S at 2.54 Å, and lies 1.6 Å off the site, and one S atom has moved 1.1 Å away from the defect's site.", "These energies put the crystal 7 meV per atom above its competing phases, which is within the functional's error, so the chemical potentials are those at which those phases coexist.", "At a charge of +1 the defect can capture an electron from the conduction-band bottom, which frees 1.37 eV. The atoms then move, by 4.8 amu^½ Å in mass-weighted distance, and give 0.60 eV to phonons, so the emission peaks at 0.77 eV. Of that relaxation, 0.10 eV is the correction for the cell's size, mostly for the ions' polarisation beyond it. The motion and its forces are only those within the cell. By the forces that set off that motion, the phonons' mean energy is 24 meV, and so the Huang–Rhys factor is 25. That makes the band 0.28 eV wide at half its height in the cold, and 0.43 eV at 300 K. The two states' parabolas cross 0.25 eV up, which is the classical barrier to capture without light. Any error in HSE06's gap passes into these energies. Stiff modes rule the phonons' mean energy, so the Huang–Rhys factor is a lower bound. In our tests in GaN, this method's emission peaks were 0.15 to 0.9 eV too low.", "So near the conduction-band bottom, and at so high a charge, (−1/−2) may not lie in the gap at all, given the error of the correction for the cell's size.", "A separate search, for the crystal's doping limits, found this defect lower, with a formation energy at the valence-band top of 0.78 eV at a charge of +2 and 0.97 eV at +1, though perhaps on another site. So a stable charge or a level may be missing or wrong here.", "The level (0/−1) lies inside r²SCAN's own conduction band, and would leave the gap if it moved with that edge to HSE06's. The level (−1/−2) lies inside r²SCAN's own conduction band, and would leave the gap if it moved with that edge to HSE06's. The level (−1/−2) lies so near the conduction-band bottom that the charge −2 may not be stable. The charge −1 is stable by only 0.06 eV, which is within this method's error, so it may not be stable at all. Places off the site weren't searched at a charge of +4, and so small an ion may lie lower at one. Only the nearest neighbours are listed, so longer bonds may be left out."]}, "run_times": {"this_property": ["Our DFT code, r²SCAN single point, 2 runs (10 atoms): 5 s (49 k-points) and 12 s (196 k-points) on 4 vCPUs (Intel Xeon).", "Our DFT code, r²SCAN single point with band energies, 3 runs (10 atoms): from 11 s (100 k-points, bands at 4 k-points) to 26 s (49 k-points, bands at 3 k-points) on 4 vCPUs (Intel Xeon), summing to 53 s.", "Our DFT code, HSE06 single point (10 atoms, 100 k-points): 60 s on 16 vCPUs (Intel Xeon).", "Our DFT code, r²SCAN DFPT Γ-point phonons, permittivity and Born charges with their ground state (10 atoms, 121 k-points, 864-point k-mesh for the field's response in a reduced basis): 24 min on 16 vCPUs (Intel Xeon).", "pydefect, finite-size charge corrections, 26 runs: 2 to 4 s each on 4 vCPUs (Intel Xeon), summing to 70 s.", "Its runs, timed or not, include those on the perfect crystal, and any on an element, but not those behind its hull of competing phases."]}}